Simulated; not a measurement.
{"formula": "ThCuPO", "space_group": "P4/nmm", "property": "orbital make-up of the electronic states", "method": {"name": "r²SCAN, with Löwdin's projections of the states", "program": "our DFT code", "known_error": "In our tests on 61 crystals, our DFT code and VASP agreed within 0.05 eV on a centre and 1 point on a share nine times in ten, but another choice of orbitals often changes a share by 10 to 60% of itself, and typically moves a centre by 0.1 eV, or by 0.3 for an early metal's d and 0.7 for a metal's p."}, "notes": ["Our DFT code projects the states on free atoms' orbitals, made orthogonal by Löwdin's method, and our own script averages over energy, so counts and shares are approximate.", "A shell's centre is the mean energy of the middle 80% of its filled states, over all its element's atoms, and its marks are the means around their 10% and 90% points. Its count includes its share of the bonds, so a formally empty shell has one too.", "What a shell has below the lowest energy that is counted, as in the 2s bands of N, O and F, is left out, so its count can be short.", "Energies are from the Fermi level, and states are counted down to −12 eV. A shell may have gaps between its marks, so its centre is a mean and needn't be a level. Weight in a distant band can pull a mark far out, and the centre too.", "Densities of states are of both spins, and are converged to about 5%, except beside narrow peaks and in dips. Those at the Fermi level are averaged over about 0.1 eV, so beside a steep edge they take in its tail.", "The rest of the states lies in shells that aren't named, such as most elements' outer s, or in no orbital, as between the atoms. Most metals' empty p shells aren't projected on, so their neighbours' counts and shares take in part of that weight.", "The d shell of Th is wide enough to take in part of the neighbours' states, so its weight in the filled states and at the Fermi level can be too high.", "The f shell of Th is empty in the free atom, so its count is mixed in from other states, and its weight in the filled states and at the Fermi level depends much on the projection.", "These states are calculated without spin–orbit coupling, which would split Th 5f and Th 6d.", "The remaining notes are on the crystal's structure and ground state.", "r²SCAN puts Cu's and Ag's filled d levels too high, so such a compound's gap is typically 0.6 to 1.1 eV too narrow, and can close."], "values": {"filled_shells": {"Th 6d": {"electrons_per_atom": 1.9, "centre_eV": -5.06, "lower_mark_eV": -8.8, "upper_mark_eV": -1.4}, "Th 5f": {"electrons_per_atom": 0.7, "centre_eV": -3.71, "lower_mark_eV": -6.3, "upper_mark_eV": -1.0}, "Cu 3d": {"electrons_per_atom": 9.7, "centre_eV": -3.57, "lower_mark_eV": -4.9, "upper_mark_eV": -2.0}, "P 3p": {"electrons_per_atom": 4.0, "centre_eV": -3.72, "lower_mark_eV": -6.2, "upper_mark_eV": -1.2}, "O 2p": {"electrons_per_atom": 4.6, "centre_eV": -5.58, "lower_mark_eV": -6.7, "upper_mark_eV": -4.1}}, "states_at_the_fermi_level_per_eV_per_atom": 0.035, "mean_states_per_eV_per_atom_in_ranges_from_the_fermi_level": {"−1.5 to 0 eV": 0.28, "−0.3 to 0 eV": 0.036, "0 to 0.3 eV": 0.032, "0 to 1.5 eV": 0.22}, "shares_at_the_fermi_level_percent": {"P 3p": 36, "Th 6d": 19, "Cu 3d": 18, "Th 5f": 17, "O 2p": 2, "the rest": 8}, "states_at_the_fermi_level_per_eV_per_atom_of_its_element": {"Th 6d": 0.026, "Th 5f": 0.024, "Cu 3d": 0.025, "P 3p": 0.05, "O 2p": 0.003}}, "structure": {"origin_choice": 2, "cell": {"a": 3.893, "c": 8.303}, "sites": [["Th", "2c", 0.25, 0.25, 0.3335], ["Cu", "2a", 0.75, 0.25, 0], ["P", "2c", 0.25, 0.25, 0.8319], ["O", "2b", 0.75, 0.25, 0.5]], "relaxed_in": "r²SCAN", "starting_structure": "a calculated one from the Materials Project"}, "ground_state": {"method": "r²SCAN", "program": "our DFT code", "energy_above_hull_meV_per_atom": 0, "magnetic_order": "none"}, "notes_on_the_results": {"notes": ["Within 1.5 eV of the Fermi level the density of states, per eV and atom and averaged over about 0.1 eV, is highest (0.84) at −1.25 eV. It stays above half of that from −2.23 to −1.02 eV, which reaches beyond those 1.5 eV. Within 1.5 eV of the Fermi level it is lowest (0.026) at −0.05 eV."]}, "run_times": {"this_property": ["Our DFT code, r²SCAN single point with density of states (8 atoms, 405 k-points, 2,312-point k-mesh for the density of states): 9 s on 16 vCPUs (AMD EPYC)."]}}